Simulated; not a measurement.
{"title": "The residual resistivity of Rh (fcc) with C between the sites, 12.0 for each 100 of all its sites", "composition, at.%": {"Rh": 89.3, "C": 10.7}, "the perfect crystal": "Rh (fcc), Fm-3m (225)", "series": ["The residual resistivity of Rh (fcc) with C between the sites", "The residual resistivity of Rh (fcc) with defects, about 12 for each 100 of all the crystal's sites", "The residual resistivity of conductors with C between the sites, about 12 for each 100 of all the crystal's sites"], "method": "The Kubo–Greenwood formula, summed by our own script on the levels and velocities of plane-wave PAW DFT in VASP 6.6.1, in r²SCAN, PBEsol and LDA, all on structures that PBEsol relaxed at 520 eV on 2×2×2 k-points. Each method has one self-consistent run on each cell, on 8 other inequivalent k-points, at 400 eV, with a Gaussian smearing of 0.1 eV and the PBE PAW datasets C and Rh. The runs have no spin, and no moments were tried. A periodic cell conducts perfectly by itself, so each one's conductivity, as a mean over directions, was summed with an added scattering rate η of 0.1 to 0.5 eV (a Lorentzian's half width), and fitted to 1/(ρ + aη) + cη. The result is the cells' mean ρ, and the extrapolation is our own. The atoms are at rest, so it leaves out phonons, as well as grain boundaries, surfaces, spin–orbit coupling and localisation beyond the cell.", "structures found by": "Three supercells of different shapes each had 208 Rh sites. In each, 25 C atoms were put at random, but at least 2.45 Å apart, on images of one place. That place is the lowest that the learned potential PET-MAD found for a lone one, by relaxing it from 3 holes and points between neighbours. Each cell was shaken and relaxed on PET-MAD, and PBEsol then relaxed its atoms and its cell. The disorder is frozen in, and wasn't annealed. We didn't calculate whether the crystal would hold so much, or would hold it in this form, so a real film may instead have other defects, clusters or a second phase.", "our tests": "We compared about 680 of our results with about 3 defects for each 100 sites, in PBEsol, with the dilute limit by another method and program, which they needn't match exactly. In hosts with ample carriers, about 530 defects with no spin gave a median of 0.99 times that limit, with four fifths between 0.78 and 1.22 times, and all between 0.3 and 2.5. Another 70 weak scatterers, whose limit is under 5 µΩ·cm, gave 0.8 to 2.3 times, and 34 that were run with spin 0.2 to 1.9. In semimetals and other hosts with few carriers, 46 gave 0.1 to 3.3 times. That leaves out the cases that we call unresolved and ten whose guests lay in another place, and no larger amount was compared. The functionals share these errors, so their spread is no bound on them.", "lab check": "This method narrowly passed its lab check on crystals. r²SCAN (or PBEsol, for three with moments) was off by a factor of 1.32 on average, where our limit for passing is 1.35, against the measured residual resistivities of 21 crystals with 2 to 26% of vacancies or solutes. It gave 0.6 to 1.3 times the measured value, but 3.5 times for one nitride whose perfect crystal is unstable. It put in the right order all ten pairs that differ only in amount, and whose measured values differ by over 20%. None had interstitials or exchanged atoms, and none was of NiAl, TiN, Ru, Mo, Rh or Ir.", "results": {"r²SCAN": {"the residual resistivity, in µΩ·cm": 18.0, "the same from each cell alone, µΩ·cm": [18.1, 17.8, 18.1], "the same from η of 0.2 to 0.6 eV, µΩ·cm": 18.6, "the same for the perfect crystal, which should give zero, µΩ·cm": 0.3, "states at the Fermi level, per eV and atom": 1.4, "the perfect crystal's states there": 1.1}, "PBEsol": {"the residual resistivity, in µΩ·cm": 18.2, "the same from each cell alone, µΩ·cm": [18.3, 18.1, 18.2], "the same from η of 0.2 to 0.6 eV, µΩ·cm": 18.7, "the same for the perfect crystal, which should give zero, µΩ·cm": 0.3, "states at the Fermi level, per eV and atom": 1.4, "the perfect crystal's states there": 1.2}, "LDA": {"the residual resistivity, in µΩ·cm": 18.2, "the same from each cell alone, µΩ·cm": [18.3, 18.1, 18.2], "the same from η of 0.2 to 0.6 eV, µΩ·cm": 18.7, "the same for the perfect crystal, which should give zero, µΩ·cm": 0.3, "states at the Fermi level, per eV and atom": 1.4, "the perfect crystal's states there": 1.2}}, "the methods' range, as % of their mean": 1, "the resistivity over the number of defects for each 100 of all the sites, µΩ·cm": {"r²SCAN": 1.5, "PBEsol": 1.5, "LDA": 1.5}, "the relaxed cells, in PBEsol": {"density, g/cm³": 12.0, "the perfect crystal's density, g/cm³": 12.7, "swelling over the perfect crystal with as many sites, % by volume (unsure by 0.5 points or more)": 7.2, "a guest's mean number of host atoms within 1.25 times its distance from the second nearest": {"Rh": 6.0}, "the largest principal strain of any cell against the perfect crystal, at equal volumes, % (unsure by up to 2 points)": 0.2, "rms move of the atoms from their sites, Å": 0.1, "shortest and typical distance from an atom of the first element to the nearest of the second, Å": {"C–C": [2.76, 2.92], "C–Rh": [1.89, 1.95], "Rh–Rh": [2.55, 2.62]}}, "the first cell": {"vectors, Å": [[3.861, -9.653, 9.656], [3.867, -7.713, -11.58], [13.552, 5.801, -0.006]], "atoms, Å": [["C", 13.51, -7.7, 0.0], ["C", 15.53, 0.07, -5.45], ["C", 13.54, 3.98, -0.02], ["C", 15.23, -5.78, 3.73], ["C", 13.52, -11.57, -3.9], ["C", 7.71, -5.83, -3.87], ["C", 7.73, -5.78, 0.18], ["C", 9.84, -11.55, 3.89], ["C", 3.91, -5.79, -7.72], ["C", 17.15, -9.55, 1.85], ["C", 15.4, -3.66, 5.89], ["C", 5.83, -11.45, 3.92], ["C", 9.62, 1.97, -1.8], ["C", 13.54, -0.12, 0.04], ["C", 13.47, -1.99, -5.79], ["C", 11.61, -2.12, -3.75], ["C", 11.6, -7.75, -5.8], ["C", 5.96, -9.69, -5.94], ["C", 17.45, -3.68, 3.81], ["C", 15.46, -4.04, -5.81], ["C", 5.84, -9.66, -1.83], ["C", 11.95, 1.91, -3.84], ["C", 9.51, -0.06, -3.9], ["C", 7.91, -5.81, -7.92], ["C", 19.36, -9.62, -0.19], ["Rh", 17.42, -3.86, -9.61], ["Rh", 17.42, -5.82, -7.78], ["Rh", 17.4, -7.7, -5.82], ["Rh", 15.52, -11.54, -3.87], ["Rh", 17.36, -9.58, -3.86], ["Rh", 19.37, -7.64, -3.88], ["Rh", 15.45, -13.52, -1.88], ["Rh", 17.34, -11.6, -1.95], ["Rh", 19.36, -9.58, -2.12], ["Rh", 11.58, -5.8, -9.68], ["Rh", 13.51, -3.85, -9.66], ["Rh", 15.45, -1.97, -9.72], ["Rh", 9.66, -9.68, -7.78], ["Rh", 11.61, -7.75, -7.83], ["Rh", 13.51, -5.81, -7.8], ["Rh", 15.48, -3.89, -7.82], ["Rh", 9.69, -11.59, -5.81], ["Rh", 11.58, -9.73, -5.82], ["Rh", 13.61, -7.74, -5.81], ["Rh", 15.48, -5.96, -5.81], ["Rh", 17.44, -3.87, -5.78], ["Rh", 9.7, -13.48, -3.88], ["Rh", 11.51, -11.58, -3.88], ["Rh", 13.55, -9.58, -3.86], ["Rh", 15.48, -7.72, -3.85], ["Rh", 17.4, -5.85, -3.86], ["Rh", 9.7, -15.4, -1.98], ["Rh", 11.59, -13.5, -1.95], ["Rh", 13.52, -11.58, -1.88], ["Rh", 15.49, -9.64, -1.96], ["Rh", 17.39, -7.66, -1.99], ["Rh", 15.42, -11.6, -0.06], ["Rh", 17.33, -9.63, -0.14], ["Rh", 19.38, -7.6, -0.09], ["Rh", 5.86, -7.72, -9.72], ["Rh", 7.76, -5.78, -9.86], ["Rh", 9.68, -3.84, -9.73], ["Rh", 5.83, -9.66, -7.89], ["Rh", 7.79, -7.8, -7.78], ["Rh", 9.83, -5.79, -7.79], ["Rh", 11.57, -3.88, -7.79], ["Rh", 13.46, -1.96, -7.81], ["Rh", 15.46, 0.04, -7.79], ["Rh", 5.81, -11.67, -5.82], ["Rh", 7.9, -9.68, -5.81], ["Rh", 9.62, -7.76, -5.8], ["Rh", 11.59, -5.75, -5.81], ["Rh", 13.48, -3.98, -5.81], ["Rh", 15.53, -1.94, -5.76], ["Rh", 7.81, -11.61, -3.88], ["Rh", 9.67, -9.68, -3.83], ["Rh", 11.6, -7.73, -3.77], ["Rh", 13.56, -5.82, -3.79], ["Rh", 15.51, -3.91, -3.77], ["Rh", 7.8, -13.45, -1.99], ["Rh", 9.69, -11.58, -1.94], ["Rh", 11.55, -9.67, -1.94], ["Rh", 13.54, -7.72, -2.01], ["Rh", 15.51, -5.78, -1.95], ["Rh", 17.36, -3.87, -1.9], ["Rh", 7.84, -15.41, -0.12], ["Rh", 9.7, -13.45, -0.09], ["Rh", 11.59, -11.58, -0.04], ["Rh", 13.49, -9.72, -0.05], ["Rh", 15.52, -7.67, -0.07], ["Rh", 17.42, -5.78, -0.02], ["Rh", 13.5, -11.63, 1.85], ["Rh", 15.24, -9.66, 1.89], ["Rh", 17.39, -7.61, 1.84], ["Rh", 3.9, -7.78, -7.78], ["Rh", 5.88, -5.79, -7.75], ["Rh", 7.78, -3.81, -7.81], ["Rh", 5.81, -7.71, -5.75], ["Rh", 7.75, -5.79, -5.84], ["Rh", 9.68, -3.91, -5.85], ["Rh", 11.48, -1.98, -5.83], ["Rh", 13.54, 0.04, -5.78], ["Rh", 5.81, -9.68, -3.87], ["Rh", 7.79, -7.81, -3.83], ["Rh", 9.72, -5.8, -3.81], ["Rh", 11.62, -4.05, -3.82], ["Rh", 13.6, -1.97, -3.74], ["Rh", 15.56, -0.02, -3.55], ["Rh", 5.83, -11.65, -1.96], ["Rh", 7.85, -9.66, -1.92], ["Rh", 9.71, -7.77, -1.92], ["Rh", 11.57, -5.79, -1.91], ["Rh", 13.58, -3.93, -1.9], ["Rh", 15.53, -2.0, -1.87], ["Rh", 7.79, -11.58, -0.01], ["Rh", 9.69, -9.66, 0.01], ["Rh", 11.5, -7.72, 0.0], ["Rh", 13.5, -5.69, 0.0], ["Rh", 15.49, -3.85, 0.01], ["Rh", 7.81, -13.44, 1.85], ["Rh", 9.7, -11.58, 1.84], ["Rh", 11.57, -9.66, 1.91], ["Rh", 13.44, -7.7, 1.99], ["Rh", 15.45, -5.75, 1.79], ["Rh", 17.42, -3.79, 1.82], ["Rh", 13.42, -9.64, 3.76], ["Rh", 15.43, -7.75, 3.82], ["Rh", 17.41, -5.75, 3.8], ["Rh", 3.94, -5.79, -5.7], ["Rh", 5.81, -3.89, -5.75], ["Rh", 7.89, -1.99, -5.83], ["Rh", 3.88, -7.71, -3.76], ["Rh", 5.72, -5.8, -3.79], ["Rh", 7.72, -3.83, -3.79], ["Rh", 9.59, -2.06, -3.81], ["Rh", 11.54, -0.03, -3.84], ["Rh", 13.84, 1.96, -3.81], ["Rh", 5.77, -7.67, -1.87], ["Rh", 7.73, -5.79, -1.86], ["Rh", 9.67, -3.86, -1.84], ["Rh", 11.58, -2.0, -1.78], ["Rh", 13.57, -0.01, -1.93], ["Rh", 5.83, -9.62, 0.13], ["Rh", 7.79, -7.77, 0.04], ["Rh", 9.74, -5.78, 0.04], ["Rh", 11.56, -3.88, 0.04], ["Rh", 13.54, -2.08, 0.02], ["Rh", 15.58, 0.02, 0.02], ["Rh", 5.86, -11.55, 1.85], ["Rh", 7.78, -9.58, 1.9], ["Rh", 9.69, -7.73, 1.96], ["Rh", 11.53, -5.74, 1.95], ["Rh", 13.48, -3.83, 1.93], ["Rh", 15.46, -1.9, 1.92], ["Rh", 7.8, -11.55, 3.87], ["Rh", 9.66, -9.55, 3.86], ["Rh", 11.52, -7.7, 3.84], ["Rh", 13.3, -5.75, 3.83], ["Rh", 15.4, -3.75, 3.82], ["Rh", 13.43, -7.68, 5.78], ["Rh", 15.42, -5.75, 5.78], ["Rh", 17.47, -3.75, 5.85], ["Rh", 5.9, -13.47, 3.79], ["Rh", 3.91, -3.87, -3.75], ["Rh", 5.8, -1.93, -3.74], ["Rh", 7.57, 0.01, -3.83], ["Rh", 3.92, -5.78, -1.84], ["Rh", 5.75, -3.81, -1.87], ["Rh", 7.68, -1.97, -1.86], ["Rh", 9.59, -0.07, -1.82], ["Rh", 11.63, 1.94, -1.89], ["Rh", 13.63, 3.91, -1.99], ["Rh", 3.84, -7.68, 0.06], ["Rh", 5.72, -5.76, 0.06], ["Rh", 7.72, -3.77, 0.06], ["Rh", 9.65, -1.96, 0.05], ["Rh", 11.53, -0.03, 0.06], ["Rh", 13.58, 1.94, 0.02], ["Rh", 5.82, -7.66, 1.94], ["Rh", 7.75, -5.77, 2.11], ["Rh", 9.67, -3.83, 1.98], ["Rh", 11.56, -1.95, 1.96], ["Rh", 13.54, 0.0, 2.02], ["Rh", 5.91, -9.49, 3.87], ["Rh", 7.77, -7.68, 3.89], ["Rh", 9.68, -5.77, 3.88], ["Rh", 11.58, -3.8, 3.86], ["Rh", 13.5, -1.88, 3.82], ["Rh", 15.48, 0.04, 3.82], ["Rh", 5.89, -11.51, 5.92], ["Rh", 7.78, -9.55, 5.86], ["Rh", 9.66, -7.67, 5.8], ["Rh", 11.55, -5.78, 5.77], ["Rh", 13.41, -3.79, 5.79], ["Rh", 15.47, -1.72, 5.8], ["Rh", 11.48, -7.71, 7.77], ["Rh", 13.47, -5.7, 7.76], ["Rh", 15.43, -3.82, 7.82], ["Rh", 2.05, -3.81, -1.88], ["Rh", 3.9, -1.88, -1.9], ["Rh", 5.8, 0.01, -1.88], ["Rh", 3.89, -3.83, 0.04], ["Rh", 5.78, -1.93, 0.02], ["Rh", 7.69, -0.05, 0.05], ["Rh", 9.64, 1.91, 0.16], ["Rh", 11.53, 3.87, 0.01], ["Rh", 3.88, -5.76, 1.94], ["Rh", 5.79, -3.83, 1.97], ["Rh", 7.73, -1.95, 1.95], ["Rh", 9.66, -0.05, 1.95], ["Rh", 11.57, 1.91, 1.97], ["Rh", 3.89, -7.52, 3.85], ["Rh", 5.82, -5.76, 3.88], ["Rh", 7.73, -3.84, 3.86], ["Rh", 9.68, -1.94, 3.84], ["Rh", 11.58, -0.01, 3.82], ["Rh", 5.85, -7.64, 5.83], ["Rh", 7.73, -5.78, 5.76], ["Rh", 9.67, -3.84, 5.68], ["Rh", 11.62, -1.87, 5.75], ["Rh", 5.88, -9.56, 7.7], ["Rh", 7.75, -7.68, 7.73], ["Rh", 9.65, -5.86, 7.72], ["Rh", 2.04, -1.91, 0.0], ["Rh", 3.89, 0.0, -0.02], ["Rh", 5.83, 1.92, 0.0], ["Rh", 2.0, -3.88, 1.96], ["Rh", 3.9, -1.93, 1.91], ["Rh", 5.82, -0.04, 1.89], ["Rh", 3.9, -3.89, 3.83], ["Rh", 3.92, -5.74, 5.8], ["Rh", 3.94, -7.62, 7.71], ["Rh", 7.79, -17.23, -2.0]]}, "run_times": ["relaxations with the learned potential PET-MAD, and not DFT, 5 runs (59 to 233 atoms): 27 to 62 s each on 4 vCPUs (AMD EPYC).", "PBEsol relaxation, in VASP, 4 runs (208 to 233 atoms): 2,397 to 8,822 s each on 32 vCPUs (AMD EPYC, Intel Xeon).", "r²SCAN single point with optical matrix elements, in VASP, 6 runs (208 to 233 atoms): 2,450 to 6,005 s each on 32 vCPUs (AMD EPYC, Intel Xeon).", "PBEsol single point with optical matrix elements, in VASP, 6 runs (208 to 233 atoms): 1,592 to 5,413 s each on 32 vCPUs (AMD EPYC, Intel Xeon).", "LDA single point with optical matrix elements, in VASP, 6 runs (208 to 233 atoms): 1,404 to 6,388 s each on 32 vCPUs (AMD EPYC, Intel Xeon)."]}